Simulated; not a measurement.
{"formula": "MgIn2O4", "space_group": "P4_122", "property": "spin–orbit splittings at the band edges", "method": {"name": "r²SCAN with spin–orbit coupling", "program": "dft", "known_error": "In our tests on 11 semiconductors with no atom heavier than tellurium, r²SCAN's split-off energies were typically 5% under the measured ones (in Carrier and Wei, arXiv:cond-mat/0403409), while its gaps are usually too narrow, and its spin splittings have had only one test against measurement (Sakano et al., arXiv:1205.3005)."}, "notes": ["The bands, and so the gap, were made self-consistent with spin–orbit coupling, with no atom moved.", "The remaining notes are on the crystal's structure and ground state.", "The gap of an oxide of Zn, Cd, In or tetravalent Sn in r²SCAN is often half the real one."], "values": {"r²SCAN_gap_without_the_coupling_eV": 2.1, "r²SCAN_gap_with_the_coupling_eV": 2.1, "valence_top_at": "X", "conduction_bottom_at": "Γ", "valence_spin_splitting_meV": 0, "valence_spin_splitting_coefficient_α_eV_Å": "under 0.05", "conduction_spin_splitting_meV": 0, "conduction_spin_splitting_coefficient_α_eV_Å": "under 0.05"}, "structure": {"cell": {"a": 6.278, "c": 8.883}, "sites": [["Mg", "4a", 0, 0.2371, 0], ["In", "4b", 0.5, 0.2374, 0], ["In", "4c", 0.2485, 0.2485, 0.375], ["O", "8d", 0.0137, 0.2434, 0.7644], ["O", "8d", 0.2447, 0.4752, 0.9946]], "relaxed_in": "r²SCAN", "starting_structure": "a calculated one from the Open Quantum Materials Database"}, "ground_state": {"method": "r²SCAN", "program": "dft", "energy_above_hull_meV_per_atom": 27, "magnetic_order": "none"}, "notes_on_the_results": {"notes": ["Without the coupling, neither edge is a threefold level that lies clear of the other bands, so no split-off energy is given.", "Spins at the valence edge: the band's two branches lie within 1 meV of each other. Near X they have no splitting that is linear in k, or one with a coefficient under 0.05 eV Å.", "Spins at the conduction edge: the band's two branches lie within 1 meV of each other. Near Γ they have no splitting that is linear in k, or one with a coefficient under 0.05 eV Å."]}, "run_times": {"this_property": ["r²SCAN+SOC single point with band energies (28 atoms, 36 k-points, with a search for the band edges over many further k-points): 91 s on 16 vCPUs (AMD EPYC)."]}}